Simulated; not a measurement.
{"material": "amorphous Si₀.₅Sr₀.₅O₁.₀₉N₀.₂₇ on GaN", "family": "amorphous insulators on GaN and silicon carbide", "design": {"channel": "GaN", "host": "Si", "guest": "Sr", "share": 0.5, "nitrogen": 0.2}, "what": "one cell of amorphous Si₀.₅Sr₀.₅O₁.₀₉N₀.₂₇", "formula": "Sr23N12O51Si23", "method": "Quenched from the melt with the learned potential PET-MAD, which also gave the vibrations, and relaxed with its cell in r²SCAN (our DFT code). The gap with vibrations is from one snapshot, so its difference from the gap at rest is noisy. A gap is at Γ. It passes over one filled level for every 20 anions, and up to as many empty ones that are spread over fewer than ten atoms. The optical permittivity is from r²SCAN in VASP.", "check_against_measurements": {"summary": "Barriers for holes were compared with 18 photoemission values from three groups, mostly of simple oxides on GaN. A change of insulator within one group's values was 0.63 eV off, against 1.03 eV for predicting no change, but among the metal oxides alone it was hardly better than predicting no change. Barriers for electrons failed the same check (1.6 eV off, no better than no change), and oxynitrides, the interface's own dipole and the other properties are unchecked.", "properties": {"barrier for holes": {"bar": "missed, with an error in a change of 0.63 eV, where 0.5 was allowed and predicting no change gives 1.03", "least_change_taken_as_resolved": "0.65 eV"}}, "failed": {"barrier for electrons": "an error in a change of 1.63 eV, against a bar of 0.50 and 1.60 for predicting no change"}}, "caveats": ["By our own rule, a cell is partly crystallised if its cations' strongest Bragg peak is over half a perfect crystal's. Glassy ones have 0.15 to 0.4 of it, and some lie between.", "The hybrid's gaps of these glasses can miss those of real films by about 2 eV either way. Silica's is 9.9 eV against a measured 8.9 (Afanas'ev and Stesmans, 2000), and MgO's barriers on GaN are 2.3 eV for holes and 0.1 for electrons, against a measured 1.2 and 2.8 (Supardan and colleagues, 2019)."], "caution": "Some of these results are doubtful; see the notes after them.", "quench_ps": 13.8, "partly_crystallised": false, "density_g_cm3": 3.627, "optical_permittivity_zz": 2.912, "gap_ev": {"r2scan": 3.427, "hse06": 4.225, "dielectric_dependent_pbe0": 5.679, "dielectric_dependent_pbe0_with_vibrations": 5.723}, "cations": {"Si": {"anions_around": 4.0, "median_bond_angstrom": 1.664}, "Sr": {"anions_around": 6.522, "median_bond_angstrom": 2.628}}, "largest_force_left_ev_angstrom": 0.042, "structure_from_learned_potential": {"lattice_angstrom": [[11.889, 0.0, 0.0], [0.0, 11.889, 0.0], [0.0, 0.0, 11.889]], "sites_fractional": [["Sr", 0.8031, 0.2627, 0.2366], ["Si", 0.1181, 0.4671, 0.8571], ["Sr", 0.3892, 0.4945, 0.6589], ["O", 0.5024, 0.6324, 0.527], ["Si", 0.2112, 0.6875, 0.8715], ["O", 0.2479, 0.1799, 0.8031], ["Si", 0.5221, 0.9634, 0.3727], ["O", 0.4951, 0.0992, 0.2988], ["O", 0.144, 0.8728, 0.3082], ["N", 0.9428, 0.0973, 0.2184], ["O", 0.0411, 0.3668, 0.922], ["Sr", 0.5317, 0.262, 0.9784], ["O", 0.3277, 0.3078, 0.978], ["O", 0.0655, 0.5676, 0.3468], ["O", 0.7743, 0.7028, 0.889], ["O", 0.3296, 0.0355, 0.1443], ["Sr", 0.6141, 0.7741, 0.182], ["O", 0.3497, 0.3185, 0.4959], ["Si", 0.116, 0.9689, 0.4027], ["Sr", 0.7805, 0.4061, 0.6986], ["Si", 0.5945, 0.0073, 0.9602], ["Si", 0.9738, 0.2809, 0.5246], ["N", 0.0094, 0.4208, 0.5165], ["Sr", 0.929, 0.8647, 0.2534], ["O", 0.8442, 0.5403, 0.3963], ["N", 0.3469, 0.6718, 0.3508], ["O", 0.2054, 0.951, 0.5109], ["Si", 0.9033, 0.3581, 0.9508], ["Si", 0.9733, 0.5373, 0.4388], ["O", 0.507, 0.0376, 0.8526], ["N", 0.3559, 0.9784, 0.6836], ["Sr", 0.6461, 0.5077, 0.4798], ["N", 0.5477, 0.0732, 0.0743], ["O", 0.0025, 0.6196, 0.5537], ["Sr", 0.2032, 0.1769, 0.0816], ["O", 0.8899, 0.6141, 0.1827], ["Sr", 0.8301, 0.0562, 0.5044], ["O", 0.528, 0.8163, 0.409], ["Si", 0.4926, 0.0168, 0.7132], ["O", 0.4372, 0.6616, 0.1398], ["Si", 0.3786, 0.5879, 0.2407], ["Sr", 0.0467, 0.1829, 0.7916], ["O", 0.2635, 0.7858, 0.9571], ["O", 0.8488, 0.9014, 0.8652], ["O", 0.9884, 0.946, 0.4401], ["N", 0.6614, 0.261, 0.7999], ["Sr", 0.2273, 0.4086, 0.3759], ["Si", 0.7997, 0.6206, 0.2835], ["O", 0.8387, 0.8884, 0.6418], ["O", 0.4644, 0.4835, 0.2821], ["O", 0.0433, 0.4966, 0.739], ["O", 0.6482, 0.9941, 0.4172], ["Si", 0.0805, 0.5096, 0.608], ["Sr", 0.1902, 0.9495, 0.8361], ["O", 0.5859, 0.357, 0.6094], ["O", 0.2246, 0.3984, 0.8026], ["O", 0.8196, 0.8409, 0.0725], ["O", 0.4164, 0.993, 0.4621], ["O", 0.8512, 0.2614, 0.5776], ["N", 0.6733, 0.5688, 0.2465], ["O", 0.0906, 0.0725, 0.963], ["Sr", 0.171, 0.7194, 0.4583], ["Si", 0.6816, 0.6314, 0.7975], ["O", 0.269, 0.5222, 0.1912], ["O", 0.7133, 0.0841, 0.9363], ["Si", 0.4606, 0.0418, 0.1775], ["Sr", 0.5174, 0.2328, 0.446], ["Si", 0.88, 0.9636, 0.745], ["N", 0.6252, 0.8685, 0.9583], ["O", 0.6377, 0.3563, 0.324], ["O", 0.2061, 0.5325, 0.5722], ["O", 0.5889, 0.4088, 0.1053], ["O", 0.8136, 0.0867, 0.7412], ["O", 0.1352, 0.0991, 0.3612], ["Si", 0.761, 0.8302, 0.9499], ["Sr", 0.2923, 0.8315, 0.1642], ["Si", 0.3117, 0.2925, 0.842], ["Sr", 0.9134, 0.0405, 0.025], ["O", 0.7832, 0.7467, 0.3341], ["N", 0.5719, 0.5949, 0.8703], ["O", 0.0108, 0.989, 0.7428], ["Sr", 0.6795, 0.8009, 0.5506], ["N", 0.7388, 0.6171, 0.6719], ["O", 0.3513, 0.7907, 0.5399], ["O", 0.5213, 0.1429, 0.6536], ["O", 0.5734, 0.9136, 0.6816], ["O", 0.9543, 0.2324, 0.3951], ["Si", 0.4354, 0.7209, 0.4493], ["Si", 0.5489, 0.2713, 0.7124], ["Si", 0.7547, 0.1678, 0.836], ["Sr", 0.2674, 0.1709, 0.5921], ["N", 0.1447, 0.5751, 0.9406], ["O", 0.1279, 0.7514, 0.7842], ["O", 0.1044, 0.2804, 0.2398], ["O", 0.8817, 0.3672, 0.0828], ["N", 0.4358, 0.3195, 0.7815], ["O", 0.3242, 0.6338, 0.8112], ["Si", 0.337, 0.9269, 0.5542], ["Si", 0.0354, 0.1725, 0.2926], ["O", 0.8411, 0.4547, 0.8832], ["O", 0.073, 0.2199, 0.591], ["Si", 0.5917, 0.4519, 0.235], ["Sr", 0.391, 0.5269, 0.983], ["Sr", 0.0664, 0.5081, 0.1418], ["Sr", 0.4651, 0.7844, 0.8292], ["Sr", 0.7385, 0.5426, 0.0352], ["Sr", 0.9354, 0.7117, 0.7391], ["O", 0.8677, 0.2311, 0.8984], ["O", 0.4844, 0.9142, 0.2391]]}, "structure_after_r2scan": {"lattice_angstrom": [[12.0, -0.341, -0.113], [-0.341, 11.75, -0.163], [-0.113, -0.163, 11.851]], "sites_fractional": [["Sr", 0.7388, 0.2129, 0.1945], ["Si", 0.1234, 0.4725, 0.865], ["Sr", 0.3896, 0.5028, 0.6632], ["O", 0.5, 0.6431, 0.5331], ["Si", 0.2043, 0.6991, 0.8742], ["O", 0.2451, 0.1793, 0.7981], ["Si", 0.5297, 0.9619, 0.3707], ["O", 0.5181, 0.1019, 0.2994], ["O", 0.1527, 0.87, 0.2958], ["N", 0.9154, 0.0929, 0.2186], ["O", 0.0438, 0.3715, 0.9281], ["Sr", 0.5287, 0.2619, 0.9734], ["O", 0.3352, 0.3066, 0.9791], ["O", 0.0574, 0.5552, 0.354], ["O", 0.7479, 0.6912, 0.8931], ["O", 0.3438, 0.0426, 0.1434], ["Sr", 0.6132, 0.7699, 0.1874], ["O", 0.3673, 0.3332, 0.4971], ["Si", 0.1246, 0.9713, 0.3867], ["Sr", 0.7972, 0.4001, 0.6917], ["Si", 0.5995, 0.0105, 0.9628], ["Si", 0.9914, 0.2775, 0.5331], ["N", 0.987, 0.4234, 0.53], ["Sr", 0.9284, 0.8585, 0.2425], ["O", 0.8379, 0.553, 0.4083], ["N", 0.3441, 0.6487, 0.3528], ["O", 0.2176, 0.9686, 0.495], ["Si", 0.9055, 0.3595, 0.9474], ["Si", 0.9651, 0.5368, 0.4475], ["O", 0.513, 0.0429, 0.8548], ["N", 0.3586, 0.9801, 0.68], ["Sr", 0.6372, 0.5131, 0.4872], ["N", 0.5648, 0.0819, 0.0804], ["O", 0.0086, 0.625, 0.5611], ["Sr", 0.2156, 0.1882, 0.1071], ["O", 0.8918, 0.6235, 0.1976], ["Sr", 0.846, 0.0451, 0.4892], ["O", 0.5232, 0.8139, 0.401], ["Si", 0.4953, 0.0188, 0.7134], ["O", 0.4291, 0.6547, 0.1399], ["Si", 0.3764, 0.5706, 0.2365], ["Sr", 0.0499, 0.2005, 0.7791], ["O", 0.2738, 0.7998, 0.9535], ["O", 0.831, 0.8915, 0.8606], ["O", 0.0025, 0.9375, 0.4319], ["N", 0.6631, 0.2646, 0.8062], ["Sr", 0.2262, 0.4072, 0.3896], ["Si", 0.798, 0.6275, 0.2939], ["O", 0.8427, 0.8847, 0.6368], ["O", 0.4676, 0.4707, 0.2639], ["O", 0.0518, 0.4966, 0.7453], ["O", 0.6569, 0.9884, 0.4156], ["Si", 0.0792, 0.513, 0.6129], ["Sr", 0.1895, 0.9656, 0.843], ["O", 0.5988, 0.3563, 0.6138], ["O", 0.2299, 0.4023, 0.8167], ["O", 0.8096, 0.8303, 0.0699], ["O", 0.4294, 0.9975, 0.4594], ["O", 0.8961, 0.2318, 0.6168], ["N", 0.6726, 0.572, 0.249], ["O", 0.1055, 0.0843, 0.9785], ["Sr", 0.1668, 0.7179, 0.4455], ["Si", 0.6627, 0.6214, 0.7896], ["O", 0.2652, 0.4969, 0.1907], ["O", 0.7205, 0.0898, 0.9436], ["Si", 0.4731, 0.0451, 0.1777], ["Sr", 0.5232, 0.2352, 0.4504], ["Si", 0.8643, 0.9645, 0.747], ["N", 0.6159, 0.8696, 0.9601], ["O", 0.64, 0.3551, 0.3293], ["O", 0.2027, 0.5284, 0.5709], ["O", 0.6146, 0.3891, 0.1105], ["O", 0.7849, 0.0739, 0.7393], ["O", 0.1287, 0.0988, 0.3329], ["Si", 0.7452, 0.8239, 0.9491], ["Sr", 0.2983, 0.8294, 0.1567], ["Si", 0.3136, 0.2931, 0.8433], ["Sr", 0.925, 0.041, 0.0144], ["O", 0.7809, 0.7565, 0.3411], ["N", 0.5382, 0.593, 0.8371], ["O", 0.9917, 0.006, 0.768], ["Sr", 0.6725, 0.8027, 0.55], ["N", 0.7334, 0.6075, 0.6721], ["O", 0.3456, 0.7956, 0.5261], ["O", 0.5241, 0.1448, 0.6538], ["O", 0.5707, 0.915, 0.6813], ["O", 0.959, 0.2178, 0.4099], ["Si", 0.4304, 0.7175, 0.4472], ["Si", 0.5529, 0.2758, 0.7158], ["Si", 0.7517, 0.168, 0.8346], ["Sr", 0.2904, 0.1803, 0.5983], ["N", 0.1511, 0.5839, 0.9509], ["O", 0.1107, 0.7629, 0.8033], ["O", 0.0844, 0.286, 0.2396], ["O", 0.8758, 0.3623, 0.0779], ["N", 0.4346, 0.3178, 0.7756], ["O", 0.3018, 0.6448, 0.7974], ["Si", 0.3414, 0.9336, 0.5461], ["Si", 0.0162, 0.1725, 0.2877], ["O", 0.8513, 0.4595, 0.8812], ["O", 0.1128, 0.2524, 0.5804], ["Si", 0.5988, 0.4453, 0.2361], ["Sr", 0.3741, 0.5335, 0.9717], ["Sr", 0.0594, 0.4871, 0.1537], ["Sr", 0.4545, 0.7887, 0.8202], ["Sr", 0.7586, 0.5381, 0.0458], ["Sr", 0.9229, 0.7118, 0.7434], ["O", 0.8731, 0.2323, 0.8844], ["O", 0.4879, 0.9152, 0.2341]]}, "notes_on_the_results": {"known_limit": "Against 12 measured cases on GaN and SiC, ten of this method's conduction edges were within about 0.8 eV, as often high as low. MgO's was about 3 eV too low, and that of an oxide of Al and Ti 1.5 eV too high. So a change in the barrier for electrons between insulators was no better than predicting none. "}, "run_times": ["r²SCAN and HSE06 on the channel's crystal in our DFT code (4 atoms): 11 s on 16 vCPUs (Intel Xeon).", "melt, quench and vibrations of the glass with PET-MAD, 6 runs (109 atoms): 3,058 to 3,167 s each on 4 vCPUs (AMD EPYC).", "r²SCAN relaxation of the glass in our DFT code, 6 runs (109 atoms): 121 to 418 s each on 16 vCPUs (AMD EPYC, Intel Xeon).", "levels of the glass in our DFT code, once with HSE06 and twice with dielectric-dependent PBE0, 6 runs (109 atoms): 290 to 366 s each on 16 vCPUs (Intel Xeon).", "melt and quench of the insulator on the channel with PET-MAD, 10 runs (294 atoms): 834 to 1,782 s each on 16 vCPUs (AMD EPYC, Intel Xeon).", "r²SCAN relaxation of the stack in our DFT code, 10 runs (384 atoms): 383 to 1,456 s each on 16 vCPUs (Intel Xeon)."]}